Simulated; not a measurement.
{"formula": "C17H13N3O2S", "space_group": "P-1", "property": "relaxed structure and formation energy", "method": {"name": "r²SCAN+rVV10", "program": "dft", "known_error": "On molecular and organic crystals with hydrogen in our tests, none with a Hubbard U, it put 14 formation energies 0.1 eV per atom below their measured enthalpies, and made volumes 5% too small, on average. Its competing phases and elements may have used any of our builds. Put on one zero, their energies agreed within 0.13 meV per atom in nine of ten, but about one magnetic run in fifty ended in another state."}, "notes": ["The hull is built from a list of measured and predicted phases of these elements, in the same method. Most of those were relaxed by a learned potential and then loosely by DFT, which in a few left the potential's cell as it was.", "The formation energy leaves out zero-point energy, which matters with so much hydrogen.", "The cohesive energy is relative to free atoms, and not to free molecules.", "An organic compound can lie far above the hull and still keep, since its bonds change only over high barriers.", "The groups are judged by their atoms' distances, and leave out bonds to metals.", "A label such as C1 counts that element's sites, in the structure's order.", "The formation energy is relative to graphite, H₂ molecules, O₂ molecules, N₂ molecules and orthorhombic S₈.", "Our list of phases has no other structure of this formula, so none was compared.", "In a crystal of molecules, the gap in r²SCAN+rVV10 was typically 35 to 45% narrower than by G₀W₀ in our tests."], "structure": {"cell": {"a": 4.215, "b": 10.375, "c": 16.237, "alpha": 87.94, "beta": 92.41, "gamma": 81.44}, "sites": [["C", "2i", 0.0392, 0.3203, 0.285], ["C", "2i", 0.0376, 0.772, 0.1167], ["C", "2i", 0.0281, 0.7681, 0.7735], ["C", "2i", 0.0632, 0.2473, 0.1459], ["C", "2i", 0.0792, 0.6863, 0.63], ["C", "2i", 0.2032, 0.4225, 0.2627], ["C", "2i", 0.2238, 0.3499, 0.124], ["C", "2i", 0.2565, 0.1476, 0.7774], ["C", "2i", 0.2829, 0.035, 0.9081], ["C", "2i", 0.2957, 0.4383, 0.1823], ["C", "2i", 0.288, 0.2824, 0.6477], ["C", "2i", 0.3522, 0.919, 0.4236], ["C", "2i", 0.3602, 0.1632, 0.6922], ["C", "2i", 0.3884, 0.0407, 0.8285], ["C", "2i", 0.4026, 0.2948, 0.5693], ["C", "2i", 0.4563, 0.9399, 0.3453], ["C", "2i", 0.477, 0.5468, 0.1599], ["H", "2i", 0.0082, 0.1807, 0.0992], ["H", "2i", 0.1594, 0.8461, 0.7558], ["H", "2i", 0.1461, 0.3653, 0.6735], ["H", "2i", 0.2586, 0.4892, 0.3093], ["H", "2i", 0.2085, 0.9977, 0.4536], ["H", "2i", 0.2782, 0.7926, 0.5523], ["H", "2i", 0.2911, 0.362, 0.0608], ["H", "2i", 0.2847, 0.4922, 0.8599], ["H", "2i", 0.35, 0.3864, 0.5337], ["H", "2i", 0.3707, 0.9523, 0.9501], ["H", "2i", 0.3955, 0.0362, 0.316], ["H", "2i", 0.5062, 0.6078, 0.212], ["H", "2i", 0.431, 0.0352, 0.1915], ["O", "2i", 0.0849, 0.5955, 0.5841], ["O", "2i", 0.1822, 0.7974, 0.6106], ["N", "2i", 0.0382, 0.2421, 0.8052], ["N", "2i", 0.0714, 0.1284, 0.9371], ["N", "2i", 0.4202, 0.8044, 0.4657], ["S", "2i", 0.3108, 0.653, 0.0726]], "relaxed_in": "r²SCAN+rVV10", "before_relaxation": {"source": "a measured one from the Crystallography Open Database", "space_group": "P-1", "cell": {"a": 4.413, "b": 10.458, "c": 16.432, "alpha": 87.79, "beta": 89.9, "gamma": 80.48}, "sites": [["C", "2i", 0.0191, 0.3213, 0.2814], ["C", "2i", 0.0318, 0.7693, 0.1176], ["C", "2i", 0.0392, 0.7623, 0.7761], ["C", "2i", 0.056, 0.2545, 0.1447], ["C", "2i", 0.0941, 0.6869, 0.6328], ["C", "2i", 0.1788, 0.4221, 0.2611], ["C", "2i", 0.2148, 0.3554, 0.1242], ["C", "2i", 0.2669, 0.1494, 0.779], ["C", "2i", 0.2742, 0.0419, 0.9077], ["C", "2i", 0.2739, 0.4405, 0.1821], ["C", "2i", 0.2973, 0.2779, 0.6488], ["C", "2i", 0.3494, 0.9197, 0.4211], ["C", "2i", 0.371, 0.1634, 0.6942], ["C", "2i", 0.3839, 0.0436, 0.8303], ["C", "2i", 0.4037, 0.2874, 0.5702], ["C", "2i", 0.4409, 0.9364, 0.343], ["C", "2i", 0.454, 0.5465, 0.1614], ["H", "2i", 0.0141, 0.1985, 0.1052], ["H", "2i", 0.1428, 0.8305, 0.7619], ["H", "2i", 0.1757, 0.349, 0.6713], ["H", "2i", 0.2216, 0.4773, 0.3009], ["H", "2i", 0.2335, 0.9902, 0.4456], ["H", "2i", 0.2614, 0.7948, 0.5683], ["H", "2i", 0.2818, 0.3657, 0.071], ["H", "2i", 0.3356, 0.4929, 0.8493], ["H", "2i", 0.3459, 0.3649, 0.5403], ["H", "2i", 0.3544, 0.9724, 0.9425], ["H", "2i", 0.377, 0.0148, 0.3146], ["H", "2i", 0.457, 0.5988, 0.2088], ["H", "2i", 0.4685, 0.0232, 0.1877], ["O", "2i", 0.106, 0.6024, 0.5857], ["O", "2i", 0.1987, 0.7953, 0.6153], ["N", "2i", 0.047, 0.2426, 0.8054], ["N", "2i", 0.0608, 0.1325, 0.9366], ["N", "2i", 0.4153, 0.809, 0.4647], ["S", "2i", 0.3162, 0.653, 0.0753]]}}, "values": {"formation_energy_eV_per_atom": -0.096, "energy_above_hull_meV_per_atom": 221, "cohesive_energy_eV_per_atom": 5.22, "band_gap_eV": 2.53, "gap_is_direct": false, "least_direct_gap_eV": 2.64, "density_g_per_cm3": 1.53, "volume_Å3_per_atom": 9.74, "magnetic_order": "none", "covalent_groups_of_non_metals_per_formula_unit": {"C17H13N3O2S": 1}, "dimensions_of_bonding": 0, "is_polar": false, "nearest_neighbours_Å": {"H–O": 1.05, "C–H": 1.08, "C–O": 1.22, "C–N": 1.33, "C–C": 1.38, "C–S": 1.75}, "neighbours": {"C1, C10 and C13": "3 C at 1.39 to 1.50 Å", "C2": "2 N at 1.33 and 1.34 Å (127° apart) and 1 S at 1.75 Å", "C3, C4, C6, C7, C11, C14 and C16": "1 H at 1.08 to 1.09 Å and 2 C at 1.38 to 1.40 Å (C–C–C 117 to 121°)", "C5": "2 O at 1.22 and 1.32 Å (124° apart) and 1 C at 1.49 Å", "C8": "1 N at 1.34 Å and 2 C at 1.39 and 1.48 Å", "C9, C12 and C15": "1 H at 1.08 to 1.09 Å, 1 N at 1.33 to 1.34 Å and 1 C at 1.38 to 1.39 Å (N–C–C 122 to 123°)", "C17": "2 H at 1.09 Å (108° apart), 1 C at 1.50 Å and 1 S at 1.81 Å (C–C–S 116°)", "H1, H2, H3, H4, H5, H7, H8, H9, H10, H11, H12 and H13": "1 C at 1.08 to 1.09 Å", "H6": "1 O at 1.05 Å, facing 1 N at 1.56 Å (O–H···N 173°)", "O1": "1 C at 1.22 Å", "O2": "1 H at 1.05 Å and 1 C at 1.32 Å", "N1, N2 and N3": "2 C at 1.33 to 1.34 Å (115 to 119° apart)", "S": "2 C at 1.75 and 1.81 Å (104° apart)"}, "lowest_mixture_of_other_formulas": [{"formula": "C", "share_of_atoms": 0.458}, {"formula": "(NH4)2S", "space_group": "Fm-3m", "share_of_atoms": 0.306, "formation_energy_eV_per_atom": -0.377, "structure_is_from": "OQMD"}, {"formula": "(NH4)2CO3·H2O", "space_group": "Pnma", "share_of_atoms": 0.236, "formation_energy_eV_per_atom": -0.855, "structure_is_from": "OQMD"}], "energy_above_that_mixture_meV_per_atom": 221}, "measured": ["Measured at 298 K: a = 4.413 Å, b = 10.458 Å, c = 16.432 Å, α = 87.79°, β = 89.90° and γ = 80.48° (Zhu et al., Acta Crystallographica E, 2008; COD 2220344). The relaxed volume is 6.2% smaller. In the measured cell, the relaxed fractional coordinates put every atom but H within 0.13 Å of its measured place, and every H within 0.29 Å. A measured place of H is often rough, above all where it was found with X-rays, which hardly see H and put it too near the atom that it is bonded to."], "notes_on_the_results": {"notes": ["DFT reaches this structure both by itself and after a learned potential has taken the relaxation's first steps. No distortion of lower symmetry was looked for, except any that an order of spins or orbitals brings, so the crystal may be unstable against one.", "Its volume ends 6% smaller than in the measured structure from which it began. The calculation leaves out thermal and zero-point expansion.", "The strongest bonds, judged by their lengths, form separate C₁₇H₁₃O₂N₃S groups, and the shortest contact between those is H–N at 1.56 Å. Between atoms other than H it is O–N at 2.60 Å.", "No moments survive from a start with parallel spins.", "The band gap is indirect, from the zone-boundary point k = (0.5, 0, −0.5) to the zone-boundary point k = (0, 0.5, 0). The least direct gap lies at the zone-boundary point k = (0, 0.5, 0). Here k is in the reciprocal axes of the conventional cell."]}, "run_times": {"relaxation_and_ground_state": ["The learned potential PET-MAD, first guess at the structure, which DFT may not use (72 atoms): 41 s on 4 vCPUs (Intel Xeon).", "r²SCAN+rVV10 single point, 2 runs (72 atoms, spin-polarised): 16 s (18 k-points) and 44 s (16 k-points) on 16 vCPUs.", "r²SCAN+rVV10 relaxation, 4 runs (72 atoms): from 9 s (16 k-points, 2 steps) to 33 s (18 k-points, 14 steps) on 16 vCPUs (AMD EPYC), summing to 90 s.", "r²SCAN+rVV10 single point with band energies, 2 runs (72 atoms, 16 k-points): 13 s (bands at 31 k-points) and 19 s (bands at 56 k-points) on 16 vCPUs (AMD EPYC).", "Together these used 51 vCPU-minutes."]}}